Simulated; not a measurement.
{"material": "amorphous SiO₂/largely crystalline HfO₂ with an oxide layer of 50% Ce and 50% Zr", "family": "dipole layers between amorphous silica and largely crystalline hafnia", "design": {"dopant": "Ce", "codopant": "Zr", "share": 50}, "added_cations_1e14_per_cm2": {"Ce": 3.63, "Zr": 3.63}, "method": "Learned potentials made this structure. NEP89 quenched the two films, and PET-MAD relaxed them, and then, with every mass set to 25 u, melted the middle of the stack at 5000 K, held it at 3200 K for 4.5 ps, cooled it to 1400 K in 9 ps and then to 100 K, and relaxed it. r²SCAN at 500 eV (PAW, Γ point, dipole correction) then relaxed it for up to 12 steps, towards 0.12 eV/Å. Atoms tagged 0 stayed where the potentials put them, and those tagged 2 moved as one body. The undoped stacks' and crystalline oxides' values were calculated beforehand in the DFT code, with the same PAW files. A threshold shift is the vacuum step of a blank, which is the same stack with a layer of HfO₂, less this stack's.", "check_against_measurements": "This method missed its check: for six elements, differences between mean shifts were 0.32 V off, where 0.25 was allowed and predicting no change gives 0.44. That supports a large change's direction, and not its size. The other quantities are unchecked. No measured shift was compared for Ce. No measured shift was compared for Zr.", "limits": "There is no silicon channel, gate metal or fixed charge, and the layer was put at the interface by hand. The potentials have no explicit long-range electrostatics. PET-MAD's energies favour large dipoles more than r²SCAN's do, so it probably exaggerates differences between layers. The slab's free faces can set its gap. The melt's height is fixed by an assumed volume for each oxide, which the added thickness mostly repeats.", "note": "This is one small glass. Its step scatters from glass to glass by 0.6 to 1.2 V, depending on the layer, so only the mean of many is a prediction. A state's shares are as the DFT code divides it among the atoms, and another division would give other shares.", "zero_of_the_shifts": "The blank only adds HfO₂ to HfO₂, which should shift nothing, yet its vacuum step lies 0.26 ± 0.05 V from that of the stack with no layer, for an unknown cause. So the zero of these shifts is unsure by about that much, and those from the blank were mostly more negative than the measured ones.", "threshold_shift_of_all_cells_V": {"mean": -0.404, "standard_error": 0.06, "cells": 124, "mean_from_the_stack_with_no_layer": -0.144}, "r2SCAN": {"vacuum_step_hafnia_less_silica_eV": -1.789, "slab_gap_eV": 1.972, "highest_filled_state_shares": {"Si": 0.01, "O": 0.92, "Hf": 0.0, "Ce": 0.06, "Zr": 0.01}, "lowest_empty_state_shares": {"Si": 0.0, "O": 0.04, "Hf": 0.0, "Ce": 0.96, "Zr": 0.0}, "threshold_shift_V": 0.261, "largest_force_left_eV_per_angstrom": 0.118, "dopants": {"Ce": {"effective_coordination_number": 4.63, "oxygen_bond_angstrom": 2.198, "share_of_its_oxygens_on_Si": 0.39, "share_of_its_oxygens_on_Hf": 0.39}, "Zr": {"effective_coordination_number": 5.2, "oxygen_bond_angstrom": 2.08, "share_of_its_oxygens_on_Si": 0.25, "share_of_its_oxygens_on_Hf": 0.5}}, "Si_O_Si_bridges": 42, "oxygens_on_one_Si": 12, "O_O_bonds": 0}, "structure_from_the_learned_potentials": {"cell_angstrom": [10.5, 10.5, 29.0], "elements": "Si O O O O O O O O O Si O Si O O Si Si Si O O O O Si O O O O O Si O O Si O O O Si Si O O O O O O O O Si O Si O O Si Si Si O Si Si Si Si O O Si O O Si O O O Si O O Si O O O Hf Hf Hf O O Hf Hf O O O O Hf O O O Hf O O Hf O O O Hf O O Hf Hf Hf O Hf O O O O Hf O Hf O O O Hf Hf O O O O Hf O Hf O Hf O O O O Hf O O O O O O O Hf O O O O Hf Hf O Ce O O Ce O Zr O O O Ce Ce O O Zr Zr O O O O O O Zr O", "tags": "101111111000101100001001001001001111110001001000101111111000110011000111211211111111222211121212121221211221222221112122212122121222112111211222111111111111111111111111", "positions_angstrom": [[6.372, 4.069, 11.262], [1.604, 3.578, 8.427], [9.12, 1.515, 9.444], [1.609, 2.239, 10.686], [10.004, 3.689, 10.35], [8.134, 9.657, 9.597], [4.774, 0.909, 10.517], [6.159, 4.837, 9.872], [5.396, 9.019, 10.272], [5.848, 6.997, 8.789], [1.526, 3.075, 6.893], [8.261, 9.441, 5.162], [8.961, 2.497, 10.705], [1.726, 1.472, 6.828], [0.873, 2.466, 13.199], [2.427, 6.467, 10.62], [8.939, 3.014, 5.808], [4.393, 4.19, 6.835], [9.164, 0.213, 7.285], [5.529, 4.785, 5.777], [2.774, 9.717, 9.908], [5.599, 0.946, 5.991], [9.341, 0.075, 5.668], [1.216, 10.454, 12.373], [7.541, 5.536, 7.347], [2.897, 3.779, 6.23], [4.891, 8.841, 12.919], [0.413, 10.182, 5.406], [8.28, 0.438, 8.606], [2.176, 7.405, 11.887], [4.138, 5.215, 8.068], [7.196, 8.347, 5.794], [1.69, 5.012, 10.619], [6.902, 4.904, 12.513], [1.303, 2.064, 15.914], [1.642, 1.497, 12.155], [1.598, 8.829, 9.151], [4.903, 3.384, 11.533], [1.435, 9.415, 7.646], [3.192, 10.084, 5.758], [8.231, 4.339, 5.105], [0.714, 5.776, 15.92], [5.116, 2.912, 7.531], [6.744, 0.899, 8.321], [8.525, 7.055, 9.451], [7.1, 5.345, 5.787], [7.702, 2.66, 6.832], [7.386, 6.855, 8.29], [0.117, 8.86, 9.818], [7.171, 6.848, 5.107], [1.109, 3.64, 9.997], [4.974, 5.779, 9.329], [5.521, 2.094, 14.625], [7.422, 2.926, 10.823], [4.364, 10.043, 9.616], [9.094, 8.434, 10.149], [4.603, 1.844, 11.839], [1.708, 10.411, 6.389], [7.702, 8.119, 7.324], [9.097, 1.572, 5.017], [9.818, 2.086, 13.575], [8.757, 6.855, 14.409], [4.488, 10.1, 7.987], [6.295, 1.896, 7.129], [2.046, 7.273, 9.226], [6.602, 3.245, 15.003], [5.653, 8.899, 5.812], [4.717, 10.113, 6.378], [10.487, 3.394, 6.319], [6.146, 0.92, 15.604], [5.003, 10.28, 16.038], [4.019, 6.158, 10.539], [4.658, 5.944, 23.983], [0.907, 5.981, 20.373], [8.676, 5.852, 17.817], [6.097, 9.447, 22.456], [0.002, 0.622, 16.704], [1.823, 7.779, 18.561], [10.369, 9.229, 16.214], [8.335, 0.442, 19.804], [3.216, 7.906, 19.887], [10.109, 0.489, 18.793], [5.756, 2.415, 20.394], [6.135, 5.879, 20.406], [2.216, 5.946, 23.932], [0.846, 2.446, 22.451], [9.909, 9.446, 23.983], [4.982, 0.697, 22.165], [4.882, 7.655, 18.893], [5.323, 4.169, 19.525], [8.821, 2.254, 20.431], [10.231, 7.696, 22.168], [5.026, 0.716, 19.411], [4.983, 7.695, 22.17], [9.113, 2.134, 16.885], [10.232, 4.197, 22.167], [3.122, 2.137, 17.006], [2.216, 2.446, 23.924], [3.723, 10.136, 15.09], [8.762, 4.194, 23.56], [6.1, 2.446, 22.461], [8.92, 4.107, 20.222], [9.909, 5.945, 23.983], [6.917, 7.679, 19.775], [3.471, 9.872, 19.896], [4.982, 4.195, 22.169], [2.258, 0.694, 21.969], [7.45, 4.136, 18.782], [0.847, 5.947, 22.457], [2.216, 9.45, 23.93], [3.51, 4.194, 23.557], [7.467, 2.449, 23.939], [7.51, 4.191, 21.976], [8.324, 4.581, 16.344], [1.785, 4.258, 19.543], [10.391, 7.71, 19.662], [7.51, 0.701, 21.976], [1.022, 2.528, 20.336], [7.509, 7.696, 21.975], [4.657, 9.445, 23.98], [3.51, 0.694, 23.555], [1.864, 0.533, 17.673], [6.096, 5.945, 22.459], [2.122, 3.79, 17.634], [3.511, 7.694, 23.558], [7.467, 9.449, 23.93], [5.831, 8.946, 16.304], [2.26, 4.197, 21.971], [0.922, 9.34, 20.412], [8.761, 7.695, 23.559], [9.91, 2.444, 23.98], [10.231, 0.695, 22.165], [6.242, 9.637, 20.291], [9.763, 0.798, 14.573], [4.658, 2.443, 23.983], [7.078, 6.993, 17.879], [9.274, 3.498, 14.18], [1.657, 0.656, 19.656], [7.467, 5.947, 23.932], [3.354, 1.97, 19.253], [10.169, 4.417, 18.621], [2.259, 7.695, 21.974], [0.847, 9.446, 22.455], [8.762, 0.695, 23.559], [3.218, 1.491, 12.546], [6.582, 9.535, 11.998], [6.996, 1.055, 18.467], [3.576, 5.16, 19.622], [0.168, 3.846, 16.105], [1.255, 8.2, 14.414], [7.201, 2.766, 17.02], [3.294, 7.309, 16.285], [5.214, 3.309, 17.709], [8.726, 6.305, 19.893], [2.817, 9.06, 13.22], [9.522, 8.811, 13.988], [5.662, 1.488, 13.072], [7.585, 9.579, 13.783], [1.304, 7.605, 16.409], [5.208, 7.164, 16.701], [9.191, 1.69, 12.104], [8.676, 8.882, 19.75], [4.07, 2.453, 15.219], [8.755, 8.433, 11.727], [6.079, 6.018, 15.36], [4.511, 0.481, 17.456], [7.601, 5.198, 14.382], [10.042, 7.252, 17.762]]}, "structure_after_r2SCAN": {"cell_angstrom": [10.5, 10.5, 29.0], "elements": "Si O O O O O O O O O Si O Si O O Si Si Si O O O O Si O O O O O Si O O Si O O O Si Si O O O O O O O O Si O Si O O Si Si Si O Si Si Si Si O O Si O O Si O O O Si O O Si O O O Hf Hf Hf O O Hf Hf O O O O Hf O O O Hf O O Hf O O O Hf O O Hf Hf Hf O Hf O O O O Hf O Hf O O O Hf Hf O O O O Hf O Hf O Hf O O O O Hf O O O O O O O Hf O O O O Hf Hf O Ce O O Ce O Zr O O O Ce Ce O O Zr Zr O O O O O O Zr O", "tags": "101111111000101100001001001001001111110001001000101111111000110011000111211211111111222211121212121221211221222221112122212122121222112111211222111111111111111111111111", "positions_angstrom": [[6.312, 4.0, 11.227], [1.604, 3.578, 8.427], [9.13, 1.525, 9.41], [1.57, 2.18, 10.64], [9.986, 3.666, 10.383], [8.134, 9.657, 9.593], [4.726, 0.863, 10.476], [6.118, 4.811, 9.865], [5.376, 8.978, 10.248], [5.848, 6.997, 8.789], [1.526, 3.075, 6.893], [8.261, 9.441, 5.162], [8.928, 2.47, 10.686], [1.726, 1.472, 6.828], [0.796, 2.347, 13.151], [2.387, 6.418, 10.571], [8.939, 3.014, 5.808], [4.393, 4.19, 6.835], [9.164, 0.213, 7.285], [5.529, 4.785, 5.777], [2.761, 9.641, 9.902], [5.599, 0.946, 5.991], [9.341, 0.075, 5.668], [1.164, 10.37, 12.268], [7.541, 5.536, 7.347], [2.897, 3.779, 6.23], [4.786, 8.765, 12.872], [0.413, 10.182, 5.406], [8.28, 0.438, 8.606], [2.062, 7.332, 11.836], [4.138, 5.215, 8.068], [7.196, 8.347, 5.794], [1.695, 4.95, 10.612], [6.823, 4.832, 12.485], [1.174, 1.87, 15.846], [1.587, 1.412, 12.092], [1.573, 8.787, 9.132], [4.849, 3.311, 11.504], [1.435, 9.415, 7.646], [3.192, 10.084, 5.758], [8.231, 4.339, 5.105], [0.568, 5.602, 15.875], [5.116, 2.912, 7.531], [6.744, 0.899, 8.321], [8.52, 7.041, 9.449], [7.1, 5.345, 5.787], [7.702, 2.66, 6.832], [7.386, 6.855, 8.29], [0.1, 8.83, 9.81], [7.171, 6.848, 5.107], [1.083, 3.599, 9.986], [4.963, 5.784, 9.323], [5.391, 1.936, 14.589], [7.382, 2.875, 10.791], [4.339, 9.994, 9.598], [9.075, 8.426, 10.142], [4.542, 1.773, 11.799], [1.708, 10.411, 6.389], [7.702, 8.119, 7.324], [9.097, 1.572, 5.017], [9.749, 1.938, 13.522], [8.635, 6.649, 14.447], [4.488, 10.1, 7.987], [6.295, 1.896, 7.129], [1.996, 7.219, 9.179], [6.484, 3.064, 14.974], [5.653, 8.899, 5.812], [4.717, 10.113, 6.378], [10.487, 3.394, 6.319], [5.999, 0.747, 15.558], [4.866, 10.093, 15.979], [3.991, 6.173, 10.52], [4.457, 5.729, 23.904], [0.717, 5.775, 20.302], [8.512, 5.686, 17.732], [5.895, 9.232, 22.378], [-0.139, 0.434, 16.632], [1.658, 7.588, 18.504], [10.198, 9.043, 16.158], [8.176, 0.243, 19.734], [3.049, 7.692, 19.82], [9.944, 0.289, 18.72], [5.571, 2.212, 20.325], [5.954, 5.672, 20.327], [2.015, 5.731, 23.853], [0.645, 2.231, 22.372], [9.707, 9.231, 23.904], [4.781, 0.482, 22.086], [4.705, 7.445, 18.813], [5.137, 3.958, 19.447], [8.668, 2.046, 20.392], [10.03, 7.481, 22.09], [4.854, 0.506, 19.344], [4.782, 7.48, 22.091], [8.953, 1.913, 16.815], [10.031, 3.982, 22.088], [2.978, 1.928, 16.94], [2.015, 2.232, 23.846], [3.578, 10.001, 15.04], [8.561, 3.98, 23.481], [5.898, 2.231, 22.383], [8.71, 3.899, 20.138], [9.707, 5.731, 23.904], [6.742, 7.474, 19.702], [3.296, 9.656, 19.832], [4.781, 3.98, 22.09], [2.056, 0.479, 21.891], [7.259, 3.94, 18.704], [0.646, 5.732, 22.378], [2.015, 9.235, 23.851], [3.309, 3.979, 23.478], [7.266, 2.234, 23.86], [7.309, 3.977, 21.897], [8.2, 4.358, 16.311], [1.587, 4.05, 19.477], [10.211, 7.513, 19.596], [7.308, 0.486, 21.897], [0.85, 2.312, 20.259], [7.308, 7.481, 21.896], [4.456, 9.23, 23.902], [3.309, 0.479, 23.476], [1.712, 0.307, 17.602], [5.895, 5.73, 22.38], [1.953, 3.577, 17.575], [3.31, 7.479, 23.48], [7.266, 9.234, 23.851], [5.695, 8.758, 16.216], [2.059, 3.983, 21.892], [0.73, 9.139, 20.341], [8.56, 7.48, 23.48], [9.709, 2.23, 23.901], [10.03, 0.48, 22.086], [6.05, 9.425, 20.217], [9.688, 0.633, 14.494], [4.456, 2.228, 23.905], [6.93, 6.834, 17.804], [9.179, 3.332, 14.146], [1.485, 0.44, 19.579], [7.266, 5.732, 23.853], [3.182, 1.74, 19.182], [9.992, 4.207, 18.559], [2.058, 7.481, 21.896], [0.646, 9.231, 22.376], [8.561, 0.48, 23.481], [3.158, 1.417, 12.498], [6.513, 9.449, 12.004], [6.842, 0.861, 18.411], [3.385, 4.938, 19.556], [0.04, 3.663, 16.064], [1.127, 8.054, 14.373], [7.06, 2.56, 16.969], [3.142, 7.145, 16.24], [5.032, 3.075, 17.655], [8.55, 6.108, 19.804], [2.708, 8.959, 13.16], [9.421, 8.635, 13.963], [5.582, 1.37, 13.031], [7.486, 9.401, 13.805], [1.157, 7.426, 16.35], [5.056, 6.982, 16.636], [9.122, 1.589, 12.047], [8.5, 8.683, 19.7], [3.938, 2.29, 15.168], [8.722, 8.394, 11.714], [5.931, 5.802, 15.338], [4.358, 0.264, 17.398], [7.485, 5.029, 14.364], [9.881, 7.072, 17.697]]}, "run_times": ["melt and quench of 2 cells with the learned potential PET-MAD, 64 runs (168 atoms): 3,961 to 6,236 s each on 4 vCPUs (AMD EPYC, Intel Xeon).", "r²SCAN relaxation, 126 runs (168 atoms): 419 to 7,261 s each on 16 vCPUs (AMD EPYC, Intel Xeon).", "HSE06 single point, 4 runs (168 atoms): 572 to 2,660 s each on 16 vCPUs (AMD EPYC, Intel Xeon).", "r²SCAN relaxation, with no result as it passed its time limit: 21,604 s on 16 vCPUs (AMD EPYC)."]}